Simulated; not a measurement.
{"material": "amorphous SiO₂/largely crystalline HfO₂ with an oxide layer of 75% Ca and 25% La", "family": "dipole layers between amorphous silica and largely crystalline hafnia", "design": {"dopant": "La", "codopant": "Ca", "share": 75}, "added_cations_1e14_per_cm2": {"Ca": 5.44, "La": 1.81}, "method": "Learned potentials made this structure. NEP89 quenched the two films, and PET-MAD relaxed them, and then, with every mass set to 25 u, melted the middle of the stack at 5000 K, held it at 3200 K for 4.5 ps, cooled it to 1400 K in 9 ps and then to 100 K, and relaxed it. r²SCAN at 500 eV (PAW, Γ point, dipole correction) then relaxed it for up to 12 steps, towards 0.12 eV/Å. Atoms tagged 0 stayed where the potentials put them, and those tagged 2 moved as one body. The undoped stacks' and crystalline oxides' values were calculated beforehand in the DFT code, with the same PAW files. A threshold shift is the vacuum step of a blank, which is the same stack with a layer of HfO₂, less this stack's.", "check_against_measurements": "This method missed its check: for six elements, differences between mean shifts were 0.32 V off, where 0.25 was allowed and predicting no change gives 0.44. That supports a large change's direction, and not its size. The other quantities are unchecked. No measured shift was compared for Ca.", "limits": "There is no silicon channel, gate metal or fixed charge, and the layer was put at the interface by hand. The potentials have no explicit long-range electrostatics. PET-MAD's energies favour large dipoles more than r²SCAN's do, so it probably exaggerates differences between layers. The slab's free faces can set its gap. The melt's height is fixed by an assumed volume for each oxide, which the added thickness mostly repeats.", "note": "This is one small glass. Its step scatters from glass to glass by 0.6 to 1.2 V, depending on the layer, so only the mean of many is a prediction. A state's shares are as the DFT code divides it among the atoms, and another division would give other shares.", "zero_of_the_shifts": "The blank only adds HfO₂ to HfO₂, which should shift nothing, yet its vacuum step lies 0.26 ± 0.05 V from that of the stack with no layer, for an unknown cause. So the zero of these shifts is unsure by about that much, and those from the blank were mostly more negative than the measured ones.", "threshold_shift_of_all_cells_V": {"mean": -0.811, "standard_error": 0.077, "cells": 128, "mean_from_the_stack_with_no_layer": -0.547}, "r2SCAN": {"vacuum_step_hafnia_less_silica_eV": 0.198, "slab_gap_eV": 4.004, "highest_filled_state_shares": {"Si": 0.0, "O": 0.95, "Hf": 0.05, "Ca": 0.0, "La": 0.0}, "lowest_empty_state_shares": {"Si": 0.15, "O": 0.66, "Hf": 0.08, "Ca": 0.08, "La": 0.03}, "threshold_shift_V": -1.571, "largest_force_left_eV_per_angstrom": 0.099, "dopants": {"Ca": {"effective_coordination_number": 5.53, "oxygen_bond_angstrom": 2.365, "share_of_its_oxygens_on_Si": 0.55, "share_of_its_oxygens_on_Hf": 0.62}, "La": {"effective_coordination_number": 5.35, "oxygen_bond_angstrom": 2.403, "share_of_its_oxygens_on_Si": 0.6, "share_of_its_oxygens_on_Hf": 0.5}}, "Si_O_Si_bridges": 42, "oxygens_on_one_Si": 13, "O_O_bonds": 0}, "structure_from_the_learned_potentials": {"cell_angstrom": [10.5, 10.5, 29.0], "elements": "Si Si Si O Si O Si O O O O Si Si Si Si O O Si O Si Si O O Si O Si O O Si O O Si O Si O Si Si O Si Si Si O O O O O O O O Si O O O O Si O O O O O O O O O O O O O O O O O O Hf Hf O O O O O O O O O Hf O O O O O O O O Hf O O O Hf O Hf O O Hf O Hf Hf Hf O O O Hf O O Hf Hf O O Hf O O Hf Hf O O O Hf Hf O O Hf Hf O Hf O O O O Hf Hf O O Hf O O Ca O Ca Ca O Ca O O O O O O Ca Ca La La O", "tags": "10111100011101110101110110100110100001000111000001010100100100000101011121111211211122212221211122121122112222222211222211212111121121211212122111111111111111111", "positions_angstrom": [[3.265, 6.751, 11.585], [4.583, 10.281, 6.361], [5.566, 4.614, 12.164], [1.52, 9.876, 11.604], [9.471, 5.845, 15.926], [6.332, 3.976, 10.767], [7.96, 3.932, 8.747], [3.571, 0.845, 5.603], [2.392, 4.998, 7.865], [0.686, 1.945, 10.97], [5.911, 6.952, 9.899], [9.822, 8.577, 14.702], [2.43, 1.911, 6.12], [1.924, 0.964, 11.482], [5.449, 2.579, 10.648], [3.053, 0.831, 10.207], [4.439, 0.126, 7.964], [9.566, 2.312, 10.904], [9.932, 1.533, 7.619], [7.133, 7.022, 11.035], [0.796, 8.472, 11.893], [4.119, 5.525, 12.184], [4.771, 2.489, 9.142], [4.298, 8.67, 13.664], [6.096, 1.169, 11.087], [3.667, 1.329, 8.766], [3.105, 6.594, 9.975], [2.744, 3.464, 5.692], [8.448, 7.494, 6.918], [8.414, 4.782, 15.298], [2.938, 9.172, 14.41], [3.612, 7.319, 6.648], [9.022, 2.363, 12.426], [7.721, 10.218, 6.179], [0.664, 5.128, 5.999], [2.115, 6.365, 8.696], [6.062, 6.389, 8.386], [3.983, 1.481, 15.889], [2.249, 4.91, 6.24], [8.604, 1.15, 8.473], [9.87, 1.815, 6.016], [4.502, 3.122, 11.884], [10.339, 8.291, 10.608], [8.509, 6.464, 10.305], [9.361, 3.34, 5.678], [0.924, 1.578, 5.551], [7.606, 2.42, 8.288], [9.434, 7.773, 8.196], [8.337, 8.736, 5.877], [9.83, 7.137, 9.614], [4.711, 6.505, 7.526], [7.217, 8.561, 11.447], [7.852, 10.403, 7.792], [10.289, 8.66, 13.139], [9.651, 4.77, 6.422], [9.295, 4.494, 7.994], [0.625, 6.215, 9.316], [6.132, 10.405, 5.834], [3.072, 6.178, 5.592], [1.744, 7.143, 12.144], [4.128, 8.732, 6.062], [7.008, 7.414, 7.612], [8.808, 6.131, 6.087], [6.715, 4.896, 8.376], [2.352, 7.602, 7.658], [4.037, 8.122, 12.044], [8.712, 0.802, 5.436], [5.294, 9.884, 13.265], [2.51, 1.845, 7.747], [8.969, 0.974, 10.064], [6.191, 4.021, 13.602], [7.225, 1.277, 14.064], [8.58, 1.652, 23.491], [2.851, 7.029, 19.48], [0.388, 1.769, 18.35], [4.448, 8.598, 19.844], [8.902, 3.577, 10.136], [8.55, 3.402, 21.536], [1.702, 3.341, 17.83], [6.636, 6.04, 12.232], [0.895, 8.638, 23.564], [6.996, 8.218, 19.24], [6.992, 1.965, 18.952], [1.968, 5.106, 19.651], [4.704, 5.14, 22.02], [8.584, 8.644, 23.5], [8.547, 10.391, 21.544], [0.519, 5.409, 15.961], [5.824, 3.393, 21.724], [3.334, 1.644, 23.502], [8.553, 6.902, 21.535], [1.656, 0.271, 17.675], [0.58, 6.896, 21.735], [3.117, 3.364, 19.394], [4.605, 3.554, 17.806], [7.181, 5.068, 19.179], [3.336, 8.635, 23.491], [7.294, 6.893, 23.117], [4.292, 10.2, 17.85], [9.96, 5.148, 22.022], [4.397, 1.646, 19.676], [6.355, 6.757, 16.976], [7.288, 3.398, 23.117], [3.301, 6.873, 21.542], [8.459, 6.863, 19.409], [2.999, 10.449, 19.402], [9.96, 8.643, 22.033], [3.294, 10.397, 21.546], [3.295, 3.384, 21.537], [3.334, 5.131, 23.497], [9.961, 1.645, 22.029], [0.893, 1.646, 23.559], [0.891, 5.146, 23.554], [7.292, 10.395, 23.125], [5.532, 8.523, 17.983], [4.723, 7.412, 14.567], [0.572, 3.395, 21.738], [2.045, 10.391, 23.134], [6.145, 8.641, 23.548], [0.573, 10.393, 21.751], [8.297, 3.33, 19.445], [5.486, 5.325, 18.157], [6.139, 5.144, 23.546], [9.266, 6.351, 17.507], [8.581, 5.152, 23.487], [0.558, 5.057, 18.161], [5.384, 1.548, 17.576], [1.857, 1.699, 19.786], [8.643, 9.668, 14.777], [2.043, 6.887, 23.127], [8.22, 2.995, 14.211], [9.509, 2.005, 15.283], [4.703, 1.645, 22.026], [1.9, 8.793, 19.636], [6.141, 1.65, 23.55], [9.629, 1.718, 19.938], [9.59, 8.46, 19.799], [4.712, 8.639, 22.024], [8.127, 0.674, 16.084], [5.819, 10.394, 21.74], [9.47, 0.362, 17.577], [2.044, 3.391, 23.125], [5.826, 6.89, 21.726], [4.468, 5.21, 19.881], [0.339, 8.865, 17.991], [6.792, 2.24, 16.276], [8.036, 10.374, 19.382], [5.259, 9.598, 10.836], [9.753, 5.211, 19.874], [7.932, 10.434, 12.475], [6.699, 10.181, 17.246], [4.073, 6.932, 17.838], [9.101, 7.129, 14.948], [9.637, 3.423, 17.958], [1.481, 6.883, 17.904], [2.519, 1.349, 12.922], [6.677, 6.341, 14.692], [2.416, 7.165, 15.809], [4.943, 1.736, 13.824], [1.975, 0.525, 15.325], [0.575, 8.777, 15.681]]}, "structure_after_r2SCAN": {"cell_angstrom": [10.5, 10.5, 29.0], "elements": "Si Si Si O Si O Si O O O O Si Si Si Si O O Si O Si Si O O Si O Si O O Si O O Si O Si O Si Si O Si Si Si O O O O O O O O Si O O O O Si O O O O O O O O O O O O O O O O O O Hf Hf O O O O O O O O O Hf O O O O O O O O Hf O O O Hf O Hf O O Hf O Hf Hf Hf O O O Hf O O Hf Hf O O Hf O O Hf Hf O O O Hf Hf O O Hf Hf O Hf O O O O Hf Hf O O Hf O O Ca O Ca Ca O Ca O O O O O O Ca Ca La La O", "tags": "10111100011101110101110110100110100001000111000001010100100100000101011121111211211122212221211122121122112222222211222211212111121121211212122111111111111111111", "positions_angstrom": [[3.184, 6.75, 11.58], [4.583, 10.281, 6.361], [5.488, 4.612, 12.103], [1.463, 9.921, 11.559], [9.189, 5.829, 15.683], [6.34, 3.966, 10.752], [7.96, 3.932, 8.747], [3.571, 0.845, 5.603], [2.392, 4.998, 7.865], [0.724, 1.984, 10.811], [5.893, 6.959, 9.879], [9.53, 8.526, 14.489], [2.43, 1.911, 6.12], [1.902, 0.99, 11.412], [5.462, 2.57, 10.625], [3.07, 0.803, 10.194], [4.439, 0.126, 7.964], [9.616, 2.336, 10.846], [9.932, 1.533, 7.619], [7.094, 7.047, 11.029], [0.742, 8.517, 11.842], [4.038, 5.523, 12.176], [4.771, 2.489, 9.142], [4.037, 8.728, 13.628], [6.125, 1.165, 11.02], [3.667, 1.329, 8.766], [3.087, 6.586, 9.97], [2.744, 3.464, 5.692], [8.448, 7.494, 6.918], [8.142, 4.733, 15.129], [2.568, 9.105, 14.206], [3.612, 7.319, 6.648], [9.144, 2.345, 12.382], [7.721, 10.218, 6.179], [0.664, 5.128, 5.999], [2.115, 6.365, 8.696], [6.062, 6.389, 8.386], [3.584, 1.452, 15.722], [2.249, 4.91, 6.24], [8.604, 1.15, 8.473], [9.87, 1.815, 6.016], [4.449, 3.13, 11.786], [10.364, 8.338, 10.504], [8.502, 6.5, 10.332], [9.361, 3.34, 5.678], [0.924, 1.578, 5.551], [7.606, 2.42, 8.288], [9.434, 7.773, 8.196], [8.337, 8.736, 5.877], [9.827, 7.131, 9.607], [4.711, 6.505, 7.526], [7.145, 8.588, 11.436], [7.852, 10.403, 7.792], [10.107, 8.742, 12.973], [9.651, 4.77, 6.422], [9.295, 4.494, 7.994], [0.614, 6.196, 9.301], [6.132, 10.405, 5.834], [3.072, 6.178, 5.592], [1.651, 7.157, 12.108], [4.128, 8.732, 6.062], [7.008, 7.414, 7.612], [8.808, 6.131, 6.087], [6.715, 4.896, 8.376], [2.352, 7.602, 7.658], [3.944, 8.118, 12.015], [8.712, 0.802, 5.436], [4.979, 9.982, 13.249], [2.51, 1.845, 7.747], [8.976, 0.981, 10.055], [6.058, 4.033, 13.547], [7.129, 1.301, 13.812], [8.111, 1.569, 23.219], [2.432, 6.949, 19.22], [-0.076, 1.696, 18.064], [4.001, 8.488, 19.564], [8.898, 3.593, 10.129], [8.081, 3.32, 21.264], [1.271, 3.263, 17.56], [6.552, 6.046, 12.184], [0.426, 8.555, 23.292], [6.553, 8.176, 19.02], [6.578, 1.907, 18.659], [1.53, 5.009, 19.412], [4.235, 5.057, 21.749], [8.114, 8.561, 23.228], [8.078, 10.308, 21.272], [0.217, 5.356, 15.713], [5.355, 3.311, 21.452], [2.865, 1.562, 23.231], [8.084, 6.819, 21.263], [1.223, 0.191, 17.423], [0.111, 6.814, 21.463], [2.66, 3.273, 19.124], [4.184, 3.466, 17.557], [6.739, 4.988, 18.957], [2.866, 8.552, 23.219], [6.825, 6.81, 22.845], [3.865, 10.101, 17.596], [9.491, 5.065, 21.75], [3.957, 1.556, 19.411], [6.035, 6.658, 16.833], [6.819, 3.315, 22.845], [2.832, 6.791, 21.271], [7.996, 6.797, 19.136], [2.54, 10.364, 19.137], [9.491, 8.56, 21.762], [2.825, 10.314, 21.274], [2.826, 3.302, 21.265], [2.864, 5.048, 23.225], [9.492, 1.563, 21.757], [0.424, 1.563, 23.287], [0.422, 5.063, 23.283], [6.822, 10.312, 22.853], [5.119, 8.425, 17.728], [4.519, 7.537, 14.586], [0.103, 3.313, 21.466], [1.576, 10.309, 22.862], [5.676, 8.558, 23.276], [0.104, 10.31, 21.479], [7.874, 3.272, 19.191], [5.052, 5.226, 17.93], [5.67, 5.062, 23.274], [8.915, 6.352, 17.233], [8.111, 5.069, 23.216], [0.146, 4.98, 17.937], [4.947, 1.434, 17.382], [1.405, 1.623, 19.504], [8.329, 9.589, 14.558], [1.574, 6.805, 22.856], [8.148, 2.967, 14.063], [9.266, 1.916, 15.246], [4.234, 1.562, 21.755], [1.464, 8.714, 19.39], [5.672, 1.568, 23.278], [9.189, 1.649, 19.659], [9.136, 8.373, 19.541], [4.242, 8.556, 21.752], [7.719, 0.569, 15.857], [5.35, 10.312, 21.468], [9.026, 0.244, 17.357], [1.575, 3.309, 22.854], [5.357, 6.807, 21.454], [4.015, 5.141, 19.616], [-0.09, 8.777, 17.772], [6.312, 2.073, 15.982], [7.604, 10.287, 19.132], [5.17, 9.641, 10.906], [9.302, 5.142, 19.6], [7.995, 10.49, 12.279], [6.293, 10.07, 16.985], [3.663, 6.829, 17.551], [8.828, 7.057, 14.628], [9.202, 3.373, 17.7], [1.073, 6.804, 17.682], [2.412, 1.425, 12.855], [6.395, 6.3, 14.597], [2.08, 7.114, 15.641], [4.8, 1.818, 13.833], [1.628, 0.506, 15.12], [0.242, 8.684, 15.507]]}, "run_times": ["melt and quench of 2 cells with the learned potential PET-MAD, 64 runs (161 atoms): 1,942 to 5,912 s each on 4 vCPUs (AMD EPYC, Intel Xeon).", "r²SCAN relaxation, 128 runs (161 atoms): 113 to 760 s each on 16 vCPUs (AMD EPYC, Intel Xeon).", "HSE06 single point, 4 runs (161 atoms): 579 to 783 s each on 16 vCPUs (AMD EPYC, Intel Xeon)."]}